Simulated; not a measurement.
{"formula": "SrTeO4", "space_group": "Pbcn", "property": "phonon spectrum", "method": {"name": "harmonic phonons by finite displacements in r²SCAN", "program": "The DFT code for the forces and phonopy 4.13 for the interpolation, with our own scripts for the force constants and sums", "known_error": "In our tests of r²SCAN on insulators without moments, the highest optical frequency at Γ, without any longitudinal shift, was typically 1.3% from the measured one (91 crystals) and the entropy at 298 K 1.2% (62), with nine in ten within about 6 and 4%, but one soft polar mode was 30% too low."}, "notes": ["The force constants are from frozen waves at 10 distinct wavevectors, on a superlattice that is at least 15 Å across.", "The LO–TO splitting is from Born charges and ε∞ found by perturbation theory with r²SCAN.", "The optical frequencies at Γ are without the shift of the longitudinal modes.", "The sums over the modes are given whether or not the crystal survives to each temperature, and leave out anharmonicity and thermal expansion.", "An instability between the calculated wavevectors could be missed, as could a weak one to a uniform strain.", "The Debye temperature is that of a Debye spectrum with the same mean frequency, and can lie far from the usual one, which rests on the sound waves.", "The dispersion's lines are in the reciprocal axes of the conventional cell, and run from Γ up to the wave that doubles the primitive cell. A point with * is interpolated, which is least sure for the lowest branches, and can make a real mode imaginary. At ζ = 0 the longitudinal modes have their shift for that direction.", "Wavevectors q are in the reciprocal axes of the conventional cell.", "The values leave out spin–orbit coupling.", "The remaining notes are on the crystal's structure and ground state.", "The gap in r²SCAN is typically 20 to 30% too narrow, by our tests."], "values": {"has_imaginary_modes": false, "highest_frequency_cm-1": 792, "optical_frequencies_at_gamma_cm-1": [45, 54, 55, 64, 95, 101, 106, 112, 119, 129, 131, 139, 140, 147, 155, 156, 166, 193, 194, 196, 202, 216, 225, 231, 236, 236, 239, 248, 253, 257, 258, 289, 289, 313, 319, 347, 348, 364, 367, 378, 390, 421, 430, 432, 450, 510, 510, 527, 535, 546, 549, 550, 573, 577, 578, 636, 657, 659, 669, 680, 680, 716, 718, 728, 729, 753, 783, 787, 789], "highest_longitudinal_frequency_at_gamma_cm-1": 792, "frequencies_at_zone_boundary_cm-1": {"q = (0, 1/2, 0)": [23, 23, 36, 36, 64, 64, 68, 68, 103, 103, 107, 107, 134, 134, 137, 137, 148, 148, 185, 185, 195, 195, 197, 197, 222, 222, 233, 233, 238, 238, 250, 250, 258, 258, 289, 289, 316, 316, 347, 347, 366, 366, 391, 391, 425, 425, 459, 459, 510, 510, 532, 532, 547, 547, 573, 573, 577, 577, 658, 658, 669, 669, 680, 680, 717, 717, 729, 729, 784, 784, 791, 791], "q = (1/2, 1/2, 0)": [46, 46, 73, 73, 92, 92, 95, 95, 111, 111, 119, 119, 124, 124, 125, 125, 168, 168, 174, 174, 187, 187, 196, 196, 198, 198, 234, 234, 238, 238, 249, 249, 261, 261, 298, 298, 312, 312, 361, 361, 362, 362, 390, 390, 420, 420, 431, 431, 512, 512, 523, 523, 541, 541, 559, 559, 614, 614, 635, 635, 656, 656, 683, 683, 745, 745, 756, 756, 769, 769, 777, 777], "q = (1/2, 0, 1/2)": [47, 47, 47, 47, 85, 85, 85, 85, 118, 118, 118, 118, 134, 134, 134, 134, 171, 171, 171, 171, 190, 190, 190, 190, 225, 225, 225, 225, 247, 247, 247, 247, 277, 277, 277, 277, 315, 315, 315, 315, 389, 389, 389, 389, 430, 430, 430, 430, 535, 535, 535, 535, 568, 568, 568, 568, 615, 615, 615, 615, 672, 672, 672, 672, 735, 735, 735, 735, 768, 768, 768, 768], "q = (1/2, 1/2, 1/2)": [48, 48, 48, 48, 84, 84, 84, 84, 116, 116, 116, 116, 136, 136, 136, 136, 172, 172, 172, 172, 189, 189, 189, 189, 224, 224, 224, 224, 248, 248, 248, 248, 277, 277, 277, 277, 315, 315, 315, 315, 389, 389, 389, 389, 430, 430, 430, 430, 535, 535, 535, 535, 568, 568, 568, 568, 615, 615, 615, 615, 672, 672, 672, 672, 735, 735, 735, 735, 768, 768, 768, 768], "q = (0, 0, 1/2)": [56, 56, 66, 66, 80, 80, 88, 88, 112, 112, 124, 124, 134, 134, 143, 143, 168, 168, 168, 168, 185, 185, 193, 193, 225, 225, 233, 233, 248, 248, 250, 250, 263, 263, 272, 272, 317, 317, 320, 320, 390, 390, 390, 390, 429, 429, 438, 438, 534, 534, 547, 547, 555, 555, 559, 559, 622, 622, 634, 634, 668, 668, 670, 670, 737, 737, 741, 741, 763, 763, 769, 769], "q = (0, 1/2, 1/2)": [59, 59, 59, 59, 85, 85, 85, 85, 118, 118, 118, 118, 138, 138, 138, 138, 168, 168, 168, 168, 189, 189, 189, 189, 229, 229, 229, 229, 247, 247, 247, 247, 269, 269, 269, 269, 319, 319, 319, 319, 390, 390, 390, 390, 433, 433, 433, 433, 541, 541, 541, 541, 556, 556, 556, 556, 628, 628, 628, 628, 669, 669, 669, 669, 738, 738, 738, 738, 766, 766, 766, 766], "q = (1/2, 0, 0)": [60, 60, 67, 67, 87, 87, 97, 97, 105, 105, 118, 118, 127, 127, 132, 132, 164, 164, 175, 175, 187, 187, 194, 194, 200, 200, 234, 234, 240, 240, 249, 249, 262, 262, 298, 298, 312, 312, 361, 361, 362, 362, 389, 389, 419, 419, 432, 432, 512, 512, 524, 524, 540, 540, 560, 560, 616, 616, 634, 634, 656, 656, 683, 683, 744, 744, 761, 761, 764, 764, 777, 777]}, "dispersion_cm-1": {"(ζ, 0, 0)": {"ζ = 0": [0, 0, 0, 45, 54, 55, 64, 95, 101, 106, 116, 119, 129, 139, 140, 147, 155, 155, 156, 166, 193, 194, 196, 202, 216, 225, 231, 236, 239, 248, 252, 253, 257, 261, 289, 289, 313, 319, 348, 359, 364, 367, 378, 390, 421, 430, 432, 450, 510, 513, 527, 535, 546, 549, 550, 573, 578, 608, 636, 657, 659, 669, 680, 680, 718, 728, 729, 753, 776, 783, 787, 789], "ζ = 1/4*": [30, 47, 62, 66, 70, 75, 87, 90, 96, 109, 111, 122, 128, 130, 133, 142, 159, 164, 166, 168, 186, 193, 195, 199, 201, 216, 233, 235, 238, 248, 251, 252, 259, 261, 293, 294, 312, 316, 355, 360, 362, 364, 382, 392, 422, 431, 432, 432, 512, 513, 524, 525, 542, 545, 554, 566, 601, 613, 634, 649, 656, 657, 681, 683, 731, 740, 743, 751, 772, 780, 781, 782], "ζ = 1/2": [60, 60, 67, 67, 87, 87, 97, 97, 105, 105, 118, 118, 127, 127, 132, 132, 164, 164, 175, 175, 187, 187, 194, 194, 200, 200, 234, 234, 240, 240, 249, 249, 262, 262, 298, 298, 312, 312, 361, 361, 362, 362, 389, 389, 419, 419, 432, 432, 512, 512, 524, 524, 540, 540, 560, 560, 616, 616, 634, 634, 656, 656, 683, 683, 744, 744, 761, 761, 764, 764, 777, 777]}, "(0, ζ, 0)": {"ζ = 0": [0, 0, 0, 45, 54, 55, 64, 95, 101, 106, 112, 119, 129, 131, 139, 140, 147, 155, 156, 193, 194, 196, 199, 202, 216, 228, 231, 236, 236, 239, 248, 253, 257, 258, 289, 289, 313, 319, 347, 348, 364, 367, 390, 393, 421, 430, 450, 467, 510, 510, 527, 535, 546, 549, 573, 574, 577, 578, 657, 659, 669, 670, 680, 680, 716, 718, 728, 729, 783, 787, 789, 792], "ζ = 1/4*": [9, 17, 35, 43, 44, 57, 68, 94, 96, 103, 110, 113, 130, 134, 139, 140, 141, 153, 169, 193, 194, 196, 196, 200, 218, 226, 232, 235, 237, 239, 249, 252, 257, 258, 289, 289, 314, 319, 347, 348, 365, 367, 390, 392, 422, 428, 453, 465, 510, 510, 529, 534, 546, 548, 573, 574, 577, 578, 657, 659, 669, 670, 680, 680, 716, 718, 728, 729, 783, 786, 790, 792], "ζ = 1/2": [23, 23, 36, 36, 64, 64, 68, 68, 103, 103, 107, 107, 134, 134, 137, 137, 148, 148, 185, 185, 195, 195, 197, 197, 222, 222, 233, 233, 238, 238, 250, 250, 258, 258, 289, 289, 316, 316, 347, 347, 366, 366, 391, 391, 425, 425, 459, 459, 510, 510, 532, 532, 547, 547, 573, 573, 577, 577, 658, 658, 669, 669, 680, 680, 717, 717, 729, 729, 784, 784, 791, 791]}, "(0, 0, ζ)": {"ζ = 0": [0, 0, 0, 45, 54, 55, 64, 101, 106, 112, 113, 119, 129, 131, 139, 140, 147, 155, 156, 166, 193, 194, 196, 202, 216, 225, 233, 236, 236, 239, 248, 253, 258, 286, 289, 289, 313, 319, 347, 364, 367, 378, 390, 420, 421, 430, 432, 450, 510, 527, 535, 536, 546, 549, 550, 573, 577, 636, 644, 657, 659, 669, 680, 680, 716, 718, 729, 753, 754, 783, 787, 789], "ζ = 1/4*": [42, 45, 50, 57, 74, 78, 90, 91, 105, 106, 107, 127, 129, 132, 140, 141, 141, 157, 159, 169, 192, 192, 193, 206, 208, 226, 228, 231, 245, 247, 252, 252, 261, 273, 289, 290, 315, 318, 336, 340, 373, 388, 394, 400, 430, 435, 435, 437, 525, 525, 544, 546, 548, 551, 552, 570, 600, 633, 642, 647, 661, 662, 677, 679, 725, 726, 733, 751, 755, 776, 778, 779], "ζ = 1/2": [56, 56, 66, 66, 80, 80, 88, 88, 112, 112, 124, 124, 134, 134, 143, 143, 168, 168, 168, 168, 185, 185, 193, 193, 225, 225, 233, 233, 248, 248, 250, 250, 263, 263, 272, 272, 317, 317, 320, 320, 390, 390, 390, 390, 429, 429, 438, 438, 534, 534, 547, 547, 555, 555, 559, 559, 622, 622, 634, 634, 668, 668, 670, 670, 737, 737, 741, 741, 763, 763, 769, 769]}}, "density_of_states": {"bin_width_cm-1": 40, "percent_of_modes": [1, 7, 8, 9, 9, 6, 8, 6, 2, 5, 5, 0, 1, 8, 3, 4, 5, 1, 6, 5]}, "mean_frequency_cm-1": 362, "mean_frequency_by_element_cm-1": {"Sr": 130, "Te": 251, "O": 448}, "debye_temperature_of_the_mean_frequency_K": 695, "widest_gap_cm-1": 43, "branch_groups": [{"branches": 36, "range_cm-1": [0, 298], "kinetic_energy_percent": {"O": 42, "Sr": 33, "Te": 25}}, {"branches": 12, "range_cm-1": [312, 467], "kinetic_energy_percent": {"O": 88, "Te": 11}}, {"branches": 16, "range_cm-1": [510, 683], "kinetic_energy_percent": {"O": 94}}, {"branches": 8, "range_cm-1": [716, 792], "kinetic_energy_percent": {"O": 91}}], "zero_point_energy_meV_per_atom": 67.4, "vibrational_free_energy_meV_per_atom": {"50 K": 67, "100 K": 65, "200 K": 54, "298 K": 36, "600 K": -55, "1000 K": -230}, "vibrational_entropy_J_per_K_mol_atoms": {"50 K": 2.0, "100 K": 6.1, "200 K": 14.2, "298 K": 21.0, "600 K": 35.8, "1000 K": 47.9}, "isochoric_heat_capacity_J_per_K_mol_atoms": {"50 K": 3.7, "100 K": 8.6, "200 K": 15.1, "298 K": 18.8, "600 K": 23.0, "1000 K": 24.2}, "isochoric_specific_heat_at_298_K_J_per_g_K": 0.404, "mean_on_site_force_constant_N_per_m": {"Sr": 106, "Te": 757, "O": 231}, "rms_displacement_along_one_axis_at_298_K_Å": {"Sr": 0.098, "Te": 0.074, "O": 0.102}, "rms_displacement_along_one_axis_at_0_K_Å": {"Sr": 0.043, "Te": 0.031, "O": 0.059}, "rms_displacement_by_axis_at_298_K_Å": {"Sr": {"a": 0.087, "b": 0.085, "c": 0.118}, "Te": {"a": 0.082, "b": 0.075, "c": 0.065}, "O": {"a": 0.104, "b": 0.099, "c": 0.103}}}, "structure": {"cell": {"a": 5.6, "b": 13.15, "c": 5.03}, "sites": [["Sr", "4c", 0, 0.1664, 0.25], ["Te", "4c", 0, 0.4302, 0.25], ["O", "8d", 0.1874, 0.4577, 0.5724], ["O", "8d", 0.2143, 0.3333, 0.1314]], "relaxed_in": "r²SCAN", "starting_structure": "a measured one from the Crystallography Open Database"}, "ground_state": {"method": "r²SCAN", "program": "dft", "energy_above_hull_meV_per_atom": 0, "magnetic_order": "none"}, "notes_on_the_results": {"notes": ["The zone's boundary is listed only where a wave doubles the cell. The softest mode there has 38% of its kinetic energy on Sr, 38% on Te and 24% on O."]}, "run_times": {"this_property": ["r²SCAN single point (24 atoms, 64 k-points): 36 s on 4 vCPUs (AMD EPYC).", "r²SCAN single point, 84 runs: from 12 s (24 atoms, 64 k-points) to 40 s (48 atoms, 32 k-points) on 16 vCPUs (AMD EPYC), summing to 38 min.", "r²SCAN single point, 36 runs (96 atoms, 16 k-points): 37 s to 2.0 min each on 16 vCPUs, summing to 42 min.", "r²SCAN DFPT permittivity and Born charges with their ground state (24 atoms, 24 k-points, further k-points of its own for the field's response): 30 s on 16 vCPUs (AMD EPYC).", "phonopy, phonon spectrum and thermal properties from given force constants (24 atoms): 4 s on 4 vCPUs (AMD EPYC).", "phonopy, phonon density of states from given force constants (24 atoms): 2 s on 4 vCPUs (AMD EPYC).", "phonopy, phonon dispersion from given force constants (24 atoms): 2 s on 4 vCPUs (AMD EPYC).", "Together these used 21 vCPU-hours."]}}